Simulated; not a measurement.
{"formula": "SrCaHfTiO6", "space_group": "F-43m", "property": "electronic permittivity and Born charges", "method": {"name": "HSE06 perturbation theory, with the ions held, on the structure from r²SCAN", "program": "dft", "known_error": "In our tests of HSE06 on 19 crystals without moments, the electronic permittivity was typically 2% from the measured one, and at worst 35% too low."}, "notes": ["The indices and the reflectance, at normal incidence, hold well below the gap and above the vibrations, and the polarisability is by Clausius and Mossotti's relation.", "Tensors have x along a and y in the plane of a and b, and a Born tensor is that of the atom at its site's listed position, with a row for each direction of the field.", "The values leave out spin–orbit coupling.", "The remaining notes are on the crystal's structure and ground state.", "In a wide-gap oxide of Ti, V, Nb, Ta, Mo or W, the gap in r²SCAN is typically 0 to 15% below the measured edge of absorption, by our tests."], "caution": "Some of these results are doubtful; see the notes after them.", "structure": {"cell": {"a": 7.976}, "sites": [["Sr", "4a", 0, 0, 0], ["Ca", "4b", 0.5, 0.5, 0.5], ["Hf", "4c", 0.25, 0.25, 0.25], ["Ti", "4d", 0.75, 0.75, 0.75], ["O", "24g", 0.5066, 0.25, 0.25]], "relaxed_in": "r²SCAN", "starting_structure": "a calculated one from the Alexandria database"}, "values": {"electronic_permittivity": 4.37, "refractive_index": 2.09, "principal_refractive_indices": [2.09, 2.09, 2.09], "birefringence": 0.0, "reflectance_below_the_gap": 0.124, "electronic_polarisability_Å3_per_formula_unit": 16.0, "electronic_permittivity_tensor": [[4.37, 0, 0], [0, 4.37, 0], [0, 0, 4.37]], "born_charges_e": [{"site": "Sr", "mean": 2.53}, {"site": "Ca", "mean": 2.57}, {"site": "Hf", "mean": 6.06}, {"site": "Ti", "mean": 6.23}, {"site": "O", "mean": -2.9, "tensor": [[-4.97, 0, 0], [0, -1.86, 0.03], [0, 0.03, -1.86]]}]}, "ground_state": {"method": "r²SCAN", "program": "dft", "energy_above_hull_meV_per_atom": 79, "magnetic_order": "none"}, "notes_on_the_results": {"notes": ["The structure's stability wasn't tested in HSE06. In r²SCAN a vibration at Γ is imaginary, at 191i cm⁻¹."]}, "run_times": {"this_property": ["HSE06 single point (10 atoms, 3×3×3 k-mesh): 8 s on 16 vCPUs (Intel Xeon).", "HSE06 DFPT permittivity and Born charges with their ground state (10 atoms, 3×3×3 k-mesh, further k-points of its own for the field's response): 30 s on 16 vCPUs (Intel Xeon).", "Together these used 10 vCPU-minutes."]}}